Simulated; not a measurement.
{"formula": "Rb3GdV2O8", "space_group": "P-3m1", "property": "magnetic ordering temperature, exchange couplings and magnons", "method": {"name": "r²SCAN fit to collinear orders' energies, with a classical Monte Carlo", "program": "The DFT code and UppASD 6.0.2", "known_error": "Our tests had too few crystals with such spins to give its error."}, "notes": ["These values belong to the calculated collinear order, which may well not be the real one, and another order would have others.", "The couplings are from the energies of collinear orders, with the relaxed crystal held. 6 runs were made, in cells of up to 28 atoms. The k-meshes have 18 to 36 points.", "The model leaves out anisotropy, which can hold a collinear order against a small gain.", "The Curie–Weiss temperature is much rougher than an ordering temperature, and can have the wrong sign where couplings compete.", "A coupling's neighbours are the number of such pairs that an atom of its first site has, on average.", "With the same couplings, quantum spins S would have mean-field and Curie–Weiss temperatures (S + 1)/S times as large as these classical ones.", "The model leaves out the spins' dipolar energy, which matters where they order at a few kelvin.", "The remaining notes are on the crystal's structure and ground state.", "In a wide-gap oxide of Ti, V, Nb, Ta, Mo or W, the gap in r²SCAN is typically 0 to 15% below the measured edge of absorption, by our tests.", "r²SCAN can choose the wrong magnetic order, or give one to a crystal that really has none."], "caution": "Some of these results are doubtful; see the notes after them.", "structure": {"cell": {"a": 6.038, "c": 7.866}, "sites": [["Rb", "1a", 0, 0, 0], ["Rb", "2d", "1/3", "2/3", 0.303], ["Gd", "1b", 0, 0, 0.5], ["V", "2d", "1/3", "2/3", 0.7473], ["O", "2d", "1/3", "2/3", 0.9568], ["O", "6i", 0.1771, 0.8229, 0.6721]], "relaxed_in": "r²SCAN", "starting_structure": "a calculated one, made by putting other elements into a structure from the Materials Project or the Crystallography Open Database and relaxing it with the learned potential PET-OMat"}, "values": {"curie_temperature_K": null, "mean_field_temperature_K": null, "curie_weiss_temperature_K": -1.5, "model_keeps_the_order": false, "magnon_bandwidth_meV": null, "mean_spins_with_what_they_induce_μB": {"Gd": 7.0}, "chief_couplings": [{"pair": "Gd–Gd", "distance_Å": 6.04, "neighbours": 6, "J_meV": -0.07}]}, "ground_state": {"method": "r²SCAN", "program": "dft", "energy_above_hull_meV_per_atom": 0, "magnetic_order": "ferromagnetic", "kind_of_order_is_decided_in_this_method": false}, "notes_on_the_results": {"notes": ["They are fitted to E = −Σ J e·e over pairs of unit vectors, so a positive J favours parallel spins. There are 2 couplings, out to 7.9 Å, which take in those of longer bonds. Of the couplings, 1 is too small to tell from none, and taken as none. The fit misses the energies by 0.00 meV per spin, where those energies span 0.26 meV per spin. One of the orders lies 0.26 meV per spin below the calculated order.", "All of one atom's couplings add up to: Gd −0.39 meV.", "Cooled in UppASD, the model ends in a spiral or canted state, 0.29 meV per spin below this order. In that state the Gd–Gd pairs at 6.04 Å that are parallel in this order have a mean cosine of −0.50.", "In a classical Monte Carlo (UppASD) the cooled state orders at 0.24 K, against 0.76 K in mean field. Since that state isn't the collinear order that was calculated, neither of its temperatures is given as a value. In one direction its order has next to no stiffness, since its layers or chains are hardly coupled or since couplings cancel, and a lone layer or chain of such spins never quite orders. So the Monte Carlo's figure is only an estimate: the temperature at which the order spreads across the finite sample that was simulated, or across one of its layers. Whether and where the real crystal orders would depend on its anisotropy and on quantum fluctuations, which are left out.", "The remaining notes are on the crystal's structure and ground state.", "The magnetic order is undecided, since the lowest states are too close to rank with confidence.", "The gap depends on the order: in r²SCAN and on the same k-points, another state, with opposed spins and no net moment, has a gap that is 0.05 eV wider."]}, "run_times": {"this_property": ["r²SCAN single point, 4 runs (28 atoms, spin-polarised): from 10 s (18 k-points) to 21 s (24 k-points) on 16 vCPUs (Intel Xeon), summing to 59 s.", "r²SCAN single point, 2 runs (28 atoms, 36 k-points, spin-polarised): 29 to 43 s each on 4 vCPUs (Intel Xeon).", "UppASD, classical Heisenberg Monte Carlo temperature scan with the model's ground state (1 spin and 3 couplings per cell, supercells of some thousands of spins): 41 s on 16 vCPUs (AMD EPYC).", "Together these used 31 vCPU-minutes."]}}